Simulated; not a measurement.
{"film": "amorphous In–Ga–Zn oxide (In:Ga:Zn = 3:1:2)", "defect": "an oxygen vacancy", "method": "Plane-wave PAW DFT in VASP 6.6.1, with the potentials In_d, Ga_d_GW, Zn, O and H, at 450 eV, in a periodic amorphous cell of about 72 metal atoms, made self-consistent at the one k-point (¼, ¼, ¼). Each run begins with a rough one in PBEsol, which in a charged cell gives a BRMIX warning, as it starts from neutral atoms. Every run is a single point at a structure that r²SCAN relaxed in our DFT code, in a cell that a learned potential had quenched. A defect's structure is a minimum from a search about one site. It needn't be the lowest there, nor its charge the stable one. The cell has one defect for about 100 O, and a uniform background cancels any charge. Its O are matched to the perfect film's by the least movement, which also names any vacant site, and a distance from the defect is from the nearest of that site and its H. r²SCAN and LAK are meta-GGAs, and HSE06 is a screened hybrid. A shift is a core electron's binding energy, as XPS sees it, less its element's mean in the perfect cell. An initial-state shift has no hole, and is that of the depth of r²SCAN's 1s level, for the metals too. A shift with the hole comes from the cost in total energy of taking an electron from one atom's O 1s, In 3d, Ga 2p or Zn 2p shell and out of the cell, while the valence electrons relax, without spin, and the atoms and the other core electrons are held. That cost less the 1s level's depth is set against its mean over eight O, or two atoms of that metal, drawn at random from the perfect cell, and the difference is added to the initial-state shift. A defect's cell is aligned with the perfect one on the levels of the half of the atoms that lie furthest from the defect. The atoms described are any hydroxyl's O, the nearest metal to any H on metal and, where electrons are trapped, the nearby metal or pair of metals whose spheres gain most s electrons in r²SCAN. Beside an H, those must also match the metals that hold the electrons in our DFT code. If that leaves no O or no metal, the most changed one is added, which is that within 4 Å whose 1s level the defect moves most, up or down. In, Ga and Zn count as bonded to O within 2.65, 2.35 and 2.5 Å, and to H within 2.45, 2.2 and 2.25, and H to O within 1.3.", "film's_making": "The film is modelled by 7 cubic, periodic and stoichiometric cells of 168 atoms, with no surface and no hydrogen of their own. A learned potential cooled each from a melt, at 10 K/ps from 1,900 to 700 K, at no pressure. 1 more of this film's cells was dropped for beginning to crystallise. r²SCAN relaxed the cells to zero pressure, though a cube keeps a shear stress of about 1 GPa, and aged them: it put a vacancy (neutral, and +2) or a proton at each O, or a hydride beside each metal atom, relaxed, undid that and relaxed again, and kept any form that was over 0.04 eV lower with no O–O or metal–metal bond. A wider search can still find lower ones. A sputtered or ALD film isn't made so, and its structure may differ.", "known_errors": "An initial-state shift can have the wrong sign beside a defect: in our first 450 or so defects, r²SCAN's hole added 0.4 to 1.0 eV at a hydroxyl, and took 0.3 to 1.0 eV from a metal with trapped electrons, 0.2 ± 0.1 from a hydride's metal and 0.1 ± 0.2 from an O beside a vacancy. Beside a charged defect that was alone, with no free carriers, the shifts would be roughly 0.2 eV higher for each positive charge and lower for each negative one, which can be 100% of them, and that isn't added. The few drawn atoms leave the zero of the shifts with a hole unsure by about 0.04 eV, or 8% of a shift of 0.5 eV. In five defects' cells, a cutoff of 600 eV or four k-points moved r²SCAN's shifts by at most 0.01 eV, or 2% of their mean size. Between gases, such shifts were within about 5% of those of PySCF with all electrons, though each metal had only two or three gases. No larger cell was tried, and no second code has repeated a film.", "lab_check": "Against hydroxyls' measured O 1s shifts in eight crystalline hydroxides and oxyhydroxides, r²SCAN's were 14% (0.16 eV) off on average, mostly too small, which passes our bar of 25%. LAK's and HSE06's were 12% off. In amorphous InGaZnO₄, ZnGa₂O₄ and ZnAl₂O₄, seven separations of O 1s from a metal's line, less the same in that metal's own oxide, were 92% (0.23 eV) off in r²SCAN, which misses that bar, though the sources themselves scatter by 0.1 to 0.3 eV. The shifts of metal–metal bonds in GaSe and InSe had the right sign and were 33% too small, but are too few for a test. No shift at a vacancy or a hydride was checked.", "series": "XPS shifts: oxygen vacancies in amorphous In–Ga–Zn oxide (In:Ga:Zn = 3:1:2)", "cell": {"name": "cell 1, site 99", "atoms_with_no_defect": "In36 Ga12 Zn24 O96", "side_Å": 12.97, "film's_density_g/cm³": 6.19}, "charge": "+2", "metals_about_the_vacant_site_in_the_perfect_film": "In2Zn", "atoms_within_4_Å_of_the_defect_or_described_below,_by_their_numbers_in_this_cell,_xyz_in_Å": "the vacant site: 0.00 0.00 0.00; O 164: 1.51 1.12 -0.49; Zn 55: 0.34 1.79 0.89; In 9: 1.77 -0.95 -1.11; O 110: 0.07 -2.20 -1.00; In 6: -1.90 -1.61 -0.85; O 85: -1.55 2.22 0.47; O 82: 1.86 -1.99 1.03; O 80: 0.37 0.97 2.74; Ga 39: -2.81 1.01 1.10; O 81: -3.21 -0.06 -0.32; Zn 70: 1.35 1.81 -2.45; In 31: 2.02 -0.63 2.60; O 166: 1.44 -0.07 -3.08; In 29: 0.08 -3.19 1.17; O 92: -1.97 -2.65 1.01; O 89: -2.43 -0.18 2.48; O 98: 0.11 -1.66 3.13; Ga 47: -0.90 -0.16 3.52; O 72: -1.89 -1.11 -2.91; O 73: 3.39 0.77 1.78; O 123: 0.03 3.18 -2.28; In 23: 3.67 1.54 -0.11", "atoms": [{"line": "O 1s of atom 164", "is": "the most changed O within 4 Å", "neighbours_(and_how_many_O_each_metal_has)": "Zn at 1.92 Å (4 O), Zn at 2.08 Å (4 O), In at 2.17 Å (6 O), In at 2.24 Å (5 O)", "from_the_defect_Å": 1.94, "in_the_perfect_film": "Zn at 1.95 Å (4 O), Zn at 2.00 Å (5 O), In at 2.08 Å (5 O), Zn at 2.39 Å (5 O)", "moved_from_there_Å": 1.26, "initial-state_shift_in_r²SCAN_eV": 0.63, "of_which_the_change_from_the_perfect_film_eV": 1.37, "shift_with_the_hole_eV": {"r²SCAN": 0.56, "LAK": 0.56, "HSE06": 0.57}}, {"line": "Zn 2p of atom 55", "is": "the most changed metal within 4 Å", "neighbours": "O at 1.92, 1.98, 2.01 and 2.03 Å; nearest metal Ga at 3.00 Å", "from_the_defect_Å": 2.03, "in_the_perfect_film": "O at 1.92, 2.00, 2.10, 2.14 and 2.21 Å; nearest metal Ga at 2.97 Å", "moved_from_there_Å": 0.15, "initial-state_shift_in_r²SCAN_eV": 0.53, "of_which_the_change_from_the_perfect_film_eV": 0.98, "shift_with_the_hole_eV": {"r²SCAN": 0.54, "LAK": 0.54, "HSE06": 0.59}}], "other_atoms_within_4_Å": {"columns": "the atom (and its neighbours), its distance from the defect in Å, its initial-state shift in r²SCAN, and the change in that from the perfect film, in eV", "rows": ["In 9 (6 O) 2.29 0.28 0.45", "O 110 (In3Zn) 2.41 0.40 0.79", "In 6 (5 O) 2.63 0.32 0.54", "O 85 (InGaZn, was InGa2Zn) 2.74 0.52 0.11", "O 82 (In3Zn) 2.91 0.44 0.75", "O 80 (In2GaZn) 2.93 0.61 0.48", "Ga 39 (4 O) 3.19 0.28 -0.03", "O 81 (In2Ga) 3.23 0.49 0.16", "Zn 70 (4 O) 3.33 0.42 0.54", "In 31 (6 O, was 5 O) 3.35 -0.07 -0.02", "O 166 (In3Zn) 3.40 0.33 0.08", "In 29 (6 O, was 5 O) 3.40 0.20 0.39", "O 92 (In3Zn) 3.45 0.13 0.03", "O 89 (InGa2) 3.47 0.52 0.05", "O 98 (In2GaZn, was InGaZn) 3.54 0.18 0.35", "Ga 47 (4 O) 3.64 0.26 0.23", "O 72 (In3Zn) 3.64 0.28 0.04", "O 73 (In2Zn, was In3) 3.90 -0.59 -0.11", "O 123 (InGaZn2) 3.91 0.68 0.36", "In 23 (5 O) 3.98 0.03 0.26"]}, "initial-state_shifts_in_r²SCAN_of_the_cell's_95_O": {"mean_change_from_the_perfect_film_of_the_13_within_4_Å_eV": 0.34, "greatest_eV": {"here": 0.87, "at_the_same_sites_in_the_perfect_film": 0.81}, "number_over_+0.8_eV": {"here": 1, "at_the_same_sites_in_the_perfect_film": 1}}, "rough_addition_to_the_shifts_beside_the_defect_if_it_were_alone,_with_no_background_or_free_carriers,_as_a_point_charge_in_the_film's_calculated_static_permittivity_eV": 0.37, "mean_seconds_for_one_hole_on_16_vCPUs,_with_the_last_two_starting_from_r²SCAN's_orbitals": {"the start in PBEsol": 243, "r²SCAN": 414, "LAK": 590, "HSE06": 2775}, "run_times": ["r²SCAN ground state, with core levels and field gradients, in VASP, 2 runs (167 to 168 atoms): 511 to 529 s each on 16 vCPUs (AMD EPYC).", "single points with a core hole in r²SCAN, then LAK, then HSE06, in VASP, 2 runs (167 atoms): 3,288 to 4,761 s each on 16 vCPUs (AMD EPYC).", "LAK ground state, with core levels and field gradients, in VASP (167 atoms): 736 s on 16 vCPUs (AMD EPYC).", "HSE06 ground state, with core levels and field gradients, in VASP (167 atoms): 4,078 s on 16 vCPUs (AMD EPYC)."]}